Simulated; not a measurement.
{"material": "amorphous SiO₂/largely crystalline HfO₂ with an oxide layer of Lu, at 3.6×10¹⁴ cations/cm²", "family": "thinner and thicker dipole layers between amorphous silica and largely crystalline hafnia", "design": {"dopant": "Lu", "codopant": null, "share": 50, "cations": 4}, "added_cations_1e14_per_cm2": {"Lu": 3.63}, "method": "Learned potentials made this structure. NEP89 quenched the two films, and PET-MAD relaxed them, and then, with every mass set to 25 u, melted the middle of the stack at 5000 K, held it at 3200 K for 4.5 ps, cooled it to 1400 K in 9 ps and then to 100 K, and relaxed it. r²SCAN at 500 eV (PAW, Γ point, dipole correction) then relaxed it for up to 12 steps, towards 0.12 eV/Å. Atoms tagged 0 stayed where the potentials put them, and those tagged 2 moved as one body. The undoped stacks' and crystalline oxides' values were calculated beforehand in the DFT code, with the same PAW files. A threshold shift is the vacuum step of a blank, which is the same stack with a layer of HfO₂, less this stack's. The blank's layer has as many cations as this one. What HSE06 adds to the blank is taken from a blank with eight. No cell was tested for whether bonds still join the silica to the hafnia.", "check_against_measurements": "At this dose the method failed its check. With La, Al and Y, mean shifts from the blank were 0.165 V off, where predicting no shift gives 0.166, though the three came out in the measured order. From the stack with no layer, which wasn't the check's zero, they were 0.05 V off. The measured values were interpolated or scaled from other doses, and the other elements and quantities are unchecked at this one. No measured shift was compared for Lu.", "limits": "There is no silicon channel, gate metal or fixed charge, and the layer was put at the interface by hand. The potentials have no explicit long-range electrostatics. PET-MAD's energies favour large dipoles more than r²SCAN's do, so it probably exaggerates differences between layers. The slab's free faces can set its gap. The melt's height is fixed by an assumed volume for each oxide, which the added thickness mostly repeats.", "note": "This is one small glass. Its step scatters from glass to glass by 0.6 to 1.2 V, depending on the layer, so only the mean of many is a prediction. A state's shares are as the DFT code divides it among the atoms, and another division would give other shares.", "zero_of_the_shifts": "The blank only adds HfO₂ to HfO₂, which should shift nothing, yet its vacuum step lies 0.21 ± 0.05 V from that of the stack with no layer, for an unknown cause. So the zero of these shifts is unsure by about that much, and those from the blank were mostly more negative than the measured ones. This layer's mean shift is negative from the blank and positive from the stack with no layer, so the calculation doesn't show which way it moves a threshold.", "threshold_shift_of_all_cells_V": {"mean": -0.047, "standard_error": 0.087, "cells": 128, "mean_from_the_stack_with_no_layer": 0.166}, "r2SCAN": {"vacuum_step_hafnia_less_silica_eV": -0.576, "slab_gap_eV": 4.253, "highest_filled_state_shares": {"O": 0.94, "Si": 0.0, "Hf": 0.04, "Lu": 0.02}, "lowest_empty_state_shares": {"O": 0.57, "Si": 0.05, "Hf": 0.3, "Lu": 0.08}, "threshold_shift_V": -0.767, "largest_force_left_eV_per_angstrom": 0.445, "dopants": {"Lu": {"effective_coordination_number": 4.8, "oxygen_bond_angstrom": 2.201, "share_of_its_oxygens_on_Si": 0.44, "share_of_its_oxygens_on_Hf": 0.67}}, "Si_O_Si_bridges": 42, "oxygens_on_one_Si": 12, "O_O_bonds": 0}, "structure_from_the_learned_potentials": {"cell_angstrom": [10.5, 10.5, 28.0], "elements": "O O O O O Si Si O Si Si Si O Si Si O O O Si O Si Si O O Si Si Si O O O O O Si O O O O O O O O Si O O O Si O O O O O O O O Si O O O Si Si O Si Si Si O Si O Si O O O O O Hf O O O Hf O Hf O O O O O O O Hf O O O Hf Hf O O O O Hf O O O O O O Hf Hf O Hf O Hf O O Hf O O Hf Hf O O Hf O Hf O Hf O Hf O Hf O O Hf O Hf O O Hf O O O O O O O Hf Hf Lu O Lu O O Lu Lu O O O", "tags": "1010110000001111001011010011000100110011101000010101110010110100101101102112222212121122122122212121111111122221112221122112111222121212212112111111111111", "positions_angstrom": [[10.12, 7.714, 11.188], [6.463, 9.793, 5.419], [7.661, 2.853, 12.038], [7.145, 3.904, 5.8], [5.721, 2.859, 13.775], [9.347, 0.738, 9.177], [5.062, 9.721, 6.257], [4.737, 3.018, 6.343], [2.286, 0.317, 6.337], [1.471, 7.931, 7.606], [6.609, 5.971, 8.692], [3.157, 4.156, 8.073], [3.265, 6.111, 11.684], [8.934, 3.82, 12.208], [1.263, 8.119, 9.19], [4.08, 4.905, 12.345], [5.326, 6.929, 8.318], [5.747, 4.28, 6.535], [5.831, 9.755, 14.565], [3.699, 2.698, 7.533], [0.489, 8.821, 10.432], [5.162, 2.652, 11.168], [3.79, 0.089, 5.701], [4.934, 6.152, 16.053], [8.681, 3.822, 6.368], [6.807, 9.943, 8.686], [9.998, 10.005, 9.948], [4.237, 7.204, 10.951], [4.597, 8.189, 6.148], [6.177, 4.528, 8.086], [0.676, 4.201, 8.712], [3.97, 2.058, 10.267], [8.748, 3.639, 7.988], [8.982, 10.395, 5.48], [10.285, 3.106, 12.708], [8.668, 4.578, 16.659], [1.889, 9.407, 7.048], [8.011, 6.479, 7.972], [9.796, 2.122, 9.877], [7.702, 0.674, 9.251], [2.174, 4.247, 9.377], [4.516, 2.015, 8.752], [2.086, 6.708, 12.694], [9.978, 0.842, 7.696], [9.97, 1.032, 6.08], [5.452, 10.163, 7.796], [8.366, 7.775, 5.657], [2.613, 2.981, 10.301], [2.732, 6.909, 7.354], [1.642, 9.399, 11.401], [0.962, 0.732, 5.473], [6.879, 6.071, 18.51], [3.525, 0.594, 10.746], [5.524, 9.667, 13.022], [9.45, 2.54, 5.721], [2.49, 1.681, 7.21], [6.668, 6.355, 10.294], [7.912, 9.303, 5.998], [5.812, 7.695, 10.802], [6.288, 8.958, 9.871], [9.066, 6.73, 6.712], [6.188, 2.238, 12.337], [4.341, 6.862, 7.008], [4.889, 5.607, 6.103], [2.698, 10.452, 11.982], [9.337, 5.275, 6.03], [9.751, 3.611, 9.265], [6.109, 8.338, 12.281], [0.046, 7.358, 7.042], [2.189, 5.505, 10.462], [9.375, 4.463, 10.65], [7.828, 9.237, 7.632], [9.66, 9.295, 21.041], [9.286, 0.386, 16.915], [9.697, 5.463, 18.842], [0.273, 0.545, 20.761], [6.992, 7.545, 22.132], [5.84, 2.295, 22.571], [4.401, 2.293, 21.051], [3.032, 9.287, 22.514], [4.248, 2.277, 18.806], [0.588, 5.796, 22.577], [6.136, 0.605, 12.42], [5.841, 5.798, 22.571], [1.179, 7.828, 18.149], [6.435, 0.972, 16.988], [6.992, 4.046, 22.137], [3.031, 5.79, 22.525], [3.297, 2.307, 14.79], [0.274, 4.044, 20.764], [9.658, 2.296, 21.044], [10.473, 9.007, 17.195], [2.995, 0.544, 20.566], [5.521, 4.043, 20.755], [3.032, 2.286, 22.53], [1.401, 10.495, 17.342], [9.659, 5.796, 21.04], [0.271, 3.291, 15.858], [0.589, 2.293, 22.581], [9.634, 2.187, 18.792], [7.056, 2.59, 18.69], [1.526, 3.392, 18.01], [4.461, 7.386, 16.946], [3.386, 3.998, 18.215], [0.264, 4.903, 17.145], [3.846, 9.71, 12.922], [7.698, 7.899, 18.509], [5.522, 7.542, 20.746], [4.403, 5.791, 21.05], [2.998, 7.531, 20.565], [8.279, 2.299, 22.509], [3.088, 7.508, 18.427], [3.947, 6.19, 14.72], [1.434, 8.449, 15.389], [1.74, 7.541, 22.15], [1.739, 4.04, 22.157], [8.248, 4.045, 20.552], [3.94, 5.74, 18.991], [1.172, 2.598, 14.099], [8.248, 0.549, 20.552], [6.989, 0.546, 22.134], [8.76, 7.773, 16.758], [8.002, 0.843, 18.401], [8.28, 9.296, 22.502], [7.879, 4.375, 18.505], [4.549, 4.52, 16.448], [4.906, 0.396, 18.231], [2.996, 4.033, 20.573], [0.59, 9.293, 22.578], [4.405, 9.292, 21.043], [2.03, 4.482, 14.119], [1.741, 0.541, 22.152], [0.669, 1.01, 15.171], [0.276, 7.546, 20.756], [1.923, 6.55, 14.963], [5.841, 9.295, 22.564], [8.28, 5.799, 22.504], [4.045, 9.218, 18.937], [8.25, 7.543, 20.549], [9.354, 9.208, 18.915], [6.68, 9.618, 18.627], [5.519, 0.545, 20.749], [4.022, 4.118, 14.235], [0.352, 1.681, 17.179], [2.36, 10.341, 15.221], [1.977, 0.971, 12.969], [8.404, 6.076, 15.231], [8.874, 5.233, 13.032], [0.059, 6.021, 15.363], [0.201, 5.954, 11.881], [5.426, 1.162, 15.255], [6.398, 6.166, 15.463], [3.971, 0.289, 16.52], [2.161, 5.75, 16.894]]}, "structure_after_r2SCAN": {"cell_angstrom": [10.5, 10.5, 28.0], "elements": "O O O O O Si Si O Si Si Si O Si Si O O O Si O Si Si O O Si Si Si O O O O O Si O O O O O O O O Si O O O Si O O O O O O O O Si O O O Si Si O Si Si Si O Si O Si O O O O O Hf O O O Hf O Hf O O O O O O O Hf O O O Hf Hf O O O O Hf O O O O O O Hf Hf O Hf O Hf O O Hf O O Hf Hf O O Hf O Hf O Hf O Hf O Hf O O Hf O Hf O O Hf O O O O O O O Hf Hf Lu O Lu O O Lu Lu O O O", "tags": "1010110000001111001011010011000100110011101000010101110010110100101101102112222212121122122122212121111111122221112221122112111222121212212112111111111111", "positions_angstrom": [[10.19, 7.488, 11.256], [6.463, 9.793, 5.419], [7.637, 2.704, 11.772], [7.145, 3.904, 5.8], [5.903, 2.954, 13.665], [9.36, 0.682, 9.187], [5.062, 9.721, 6.257], [4.737, 3.018, 6.343], [2.286, 0.317, 6.337], [1.471, 7.931, 7.606], [6.609, 5.971, 8.692], [3.157, 4.156, 8.073], [3.385, 6.166, 11.472], [8.813, 3.789, 12.076], [1.236, 8.094, 9.18], [4.341, 4.994, 12.024], [5.326, 6.929, 8.318], [5.747, 4.28, 6.535], [5.398, 9.731, 14.626], [3.699, 2.698, 7.533], [0.394, 8.661, 10.448], [4.982, 2.436, 11.26], [3.79, 0.089, 5.701], [5.104, 5.97, 15.88], [8.681, 3.822, 6.368], [6.807, 9.943, 8.686], [9.894, 9.864, 9.931], [4.259, 7.337, 10.759], [4.597, 8.189, 6.148], [6.177, 4.528, 8.086], [0.676, 4.201, 8.712], [3.859, 1.941, 10.211], [8.748, 3.639, 7.988], [8.982, 10.395, 5.48], [10.181, 3.139, 12.654], [9.104, 4.639, 16.557], [1.889, 9.407, 7.048], [8.011, 6.479, 7.972], [9.861, 2.074, 9.851], [7.705, 0.689, 9.222], [2.171, 4.233, 9.358], [4.516, 2.015, 8.752], [2.34, 6.791, 12.564], [9.978, 0.842, 7.696], [9.97, 1.032, 6.08], [5.452, 10.163, 7.796], [8.366, 7.775, 5.657], [2.552, 2.922, 10.247], [2.732, 6.909, 7.354], [1.512, 9.334, 11.402], [0.962, 0.732, 5.473], [7.334, 6.029, 18.448], [3.436, 0.407, 10.452], [5.369, 9.641, 13.031], [9.45, 2.54, 5.721], [2.49, 1.681, 7.21], [6.686, 6.382, 10.289], [7.912, 9.303, 5.998], [5.846, 7.726, 10.786], [6.35, 8.996, 9.904], [9.066, 6.73, 6.712], [6.199, 2.171, 12.267], [4.341, 6.862, 7.008], [4.889, 5.607, 6.103], [2.601, 10.419, 11.76], [9.337, 5.275, 6.03], [9.76, 3.579, 9.255], [6.033, 8.339, 12.31], [0.046, 7.358, 7.042], [2.286, 5.507, 10.366], [9.292, 4.428, 10.582], [7.828, 9.237, 7.632], [10.14, 9.261, 20.946], [9.724, 0.339, 16.789], [10.114, 5.439, 18.798], [0.753, 0.511, 20.667], [7.471, 7.511, 22.037], [6.32, 2.261, 22.476], [4.88, 2.259, 20.957], [3.512, 9.253, 22.419], [4.765, 2.265, 18.815], [1.068, 5.762, 22.482], [6.182, 0.555, 12.594], [6.32, 5.765, 22.476], [1.692, 7.964, 18.09], [6.915, 0.868, 16.802], [7.472, 4.012, 22.042], [3.511, 5.756, 22.43], [3.477, 2.202, 14.494], [0.753, 4.01, 20.67], [10.137, 2.262, 20.949], [10.949, 9.032, 17.057], [3.475, 0.51, 20.472], [6.0, 4.009, 20.661], [3.512, 2.252, 22.435], [1.839, 10.574, 17.24], [10.139, 5.762, 20.945], [0.665, 3.325, 15.688], [1.068, 2.259, 22.486], [10.061, 2.205, 18.636], [7.472, 2.519, 18.56], [1.942, 3.415, 17.9], [4.584, 7.274, 16.664], [3.83, 3.897, 18.242], [0.649, 4.796, 17.133], [3.73, 9.753, 12.773], [8.224, 7.845, 18.421], [6.002, 7.508, 20.651], [4.883, 5.758, 20.956], [3.478, 7.497, 20.471], [8.759, 2.265, 22.414], [3.556, 7.578, 18.35], [4.075, 5.958, 14.557], [1.728, 8.623, 15.316], [2.22, 7.507, 22.056], [2.218, 4.006, 22.062], [8.728, 4.011, 20.458], [4.296, 5.724, 18.852], [1.228, 2.506, 13.806], [8.728, 0.516, 20.457], [7.469, 0.512, 22.04], [9.273, 7.691, 16.654], [8.474, 0.789, 18.294], [8.759, 9.262, 22.407], [8.3, 4.322, 18.435], [4.723, 4.42, 16.424], [5.436, 0.426, 18.162], [3.476, 3.999, 20.478], [1.069, 9.259, 22.484], [4.885, 9.258, 20.948], [2.128, 4.271, 13.385], [2.22, 0.507, 22.058], [1.025, 0.945, 15.02], [0.756, 7.512, 20.662], [2.124, 6.811, 14.676], [6.32, 9.261, 22.47], [8.76, 5.765, 22.409], [4.591, 9.214, 18.809], [8.73, 7.509, 20.455], [9.833, 9.187, 18.813], [7.2, 9.557, 18.506], [5.998, 0.511, 20.655], [4.06, 4.051, 13.8], [0.745, 1.678, 16.973], [2.871, 10.469, 15.171], [1.959, 1.161, 12.506], [8.66, 6.068, 15.065], [8.628, 5.12, 12.987], [0.26, 6.311, 14.29], [0.333, 5.754, 12.244], [5.74, 1.27, 15.165], [6.61, 6.035, 15.38], [4.325, 0.674, 16.595], [2.073, 5.914, 16.475]]}, "run_times": ["melt and quench of 2 cells with the learned potential PET-MAD, 64 runs (154 atoms): 1,735 to 4,875 s each on 4 vCPUs (AMD EPYC, Intel Xeon).", "r²SCAN relaxation, 128 runs (154 atoms): 93 to 988 s each on 16 vCPUs (AMD EPYC, Intel Xeon).", "HSE06 single point, 4 runs (154 atoms): 385 to 633 s each on 16 vCPUs (AMD EPYC, Intel Xeon)."]}